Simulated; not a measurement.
{"formula": "AgZnAlF6", "space_group": "P-31c", "property": "point defect", "of": {"defect": "Ag vacancy"}, "method": {"name": "r²SCAN supercell at one k-point, searched from several starting structures in PBEsol, corrected for its size, and set against HSE06's band edges", "program": "VASP 6.6.1, with our DFT code for the band edges and the permittivity, and pydefect 0.10.1 for the correction"}, "notes": ["Charges from +1 to −1 were calculated, in a supercell of 72 atoms whose images lie 10.2 Å apart. There, at one mean-value k-point, away from Γ, VASP relaxed six defect structures with PBEsol, and then, with r²SCAN, the best at each charge that the defect held. A relaxation stops, often at its first step in the second functional, once it is predicted to gain under 4 meV more in the first or 8 meV in the second, and that gain is counted. One that runs out of steps may have up to 50 meV left. The size correction (after Kumagai and Oba) uses a static permittivity of 5.9 to 6.0 by axis.", "The remaining notes are on the crystal's structure and ground state.", "r²SCAN puts Cu's and Ag's filled d levels too high, so such a compound's gap is typically 1 to 2 eV too narrow, and can close."], "caution": "Some of these results are doubtful; see the notes after them.", "structure": {"cell": {"a": 5.159, "c": 10.248}, "sites": [["Ag", "2b", 0, 0, 0], ["Zn", "2c", "1/3", "2/3", 0.25], ["Al", "2d", "2/3", "1/3", 0.25], ["F", "12i", 0.0313, 0.3894, 0.6501]], "relaxed_in": "r²SCAN", "starting_structure": "a calculated one from the Alexandria database"}, "values": {"stable_charges": null, "transition_levels": null, "formation_energy_with_fermi_level_at_valence_band_top_eV": null, "formation_energy_with_fermi_level_in_mid_gap_eV": null}, "ground_state": {"method": "r²SCAN", "program": "our DFT code", "energy_above_hull_meV_per_atom": 32, "magnetic_order": "none"}, "notes_on_the_results": {"notes": ["The band edges are HSE06's, by our DFT code, 4.6 eV apart. Aligned by the mean electrostatic potential, HSE06's valence-band top lies 1.14 eV below r²SCAN's, and its conduction-band bottom 0.56 eV above r²SCAN's, whose gap is 2.94 eV with the supercell's settings. Unless it is said below, a deep level stays put while those edges move, so its depth changes by that edge's shift.", "The defect's levels aren't settled, since at a charge of +1 and 0 a run didn't finish or didn't settle.", "The study goes on without counting those runs of the defect, so none of the numbers below is settled. That leaves no calculated state at a charge of +1, though one there may be stable. It may lie far lower, so any formation energy below may be far too high, and any charge beyond those that were calculated is a guess. As the Fermi level rises through the gap, the defect's charge goes from 0 to −1. (0/−1) lies 1.96 eV above the valence-band top and 2.69 eV below the conduction-band bottom: its hole traps itself on a single Ag (one with 6 F neighbours). That comes from the closed shell's own orbital, counted from the band edge, which avoids the self-interaction that spreads such a carrier. This level moves with that edge, so HSE06's shift is no part of its depth.", "At a charge of −1, its 6 nearest F (at first 2.47 Å away) move about 0.05 Å outwards. At a charge of 0 the defect has the trapped hole. 85% of its orbital is on one Ag. The Ag's 6 bonds to F, of 2.46 Å, shorten by between 0.01 and 0.26 Å.", "Formation energy, not settled: −0.52 eV with the Fermi level in mid-gap (−0.15 eV at the valence-band top and −2.84 eV at the conduction-band bottom), under the conditions of growth that favour the defect most, with a chemical potential, counted from the element at 0 K, of −0.89 eV for Ag, in equilibrium with solid AlF₃ from the Materials Project, solid Ag₂AlF₅ from Alexandria and solid AgF₂ from the Materials Project. Under the conditions that favour it least, it costs 0.79 eV more. Where the energy is below zero, the defect would form until it had moved the Fermi level. These energies put the crystal 32 meV per atom above its competing phases of other formulas, so it is taken as level with them, which narrows the chemical potentials' range or fixes them.", "At a charge of 0 the defect can capture an electron from the conduction-band bottom, which frees 2.69 eV. Its luminescence isn't settled, since its levels aren't, so these numbers are only for information. The atoms then move, by 5.5 amu^½ Å in mass-weighted distance, and give 1.62 eV to phonons, so the emission peaks at 1.07 eV. Of that relaxation, 0.46 eV is the correction for the cell's size, mostly for the ions' polarisation beyond it. The motion and its forces are only those within the cell. By the forces that set off that motion, the phonons' mean energy is 53 meV, and so the Huang–Rhys factor is 31. That makes the band 0.69 eV wide at half its height in the cold, and 0.79 eV at 300 K. The two states' parabolas cross 0.18 eV up, which is the classical barrier to capture without light. Any error in HSE06's gap passes into these energies.", "At a charge of +1 and 0 at least one starting structure didn't settle, or rearranged the whole cell, and is left out."], "on_the_method": {"known_error": "This sort of defect wasn't checked systematically, but donors' levels deeper than 0.1 eV were 0.4 eV from measured ones on average, and anion vacancies' 0.6 eV; formation energies were 0.5 eV off for Schottky and Frenkel pairs, nearly all in halides, and a like calculation of neutral oxygen vacancies was 0.8 eV off."}}, "run_times": {"this_property": ["Our DFT code, r²SCAN single point, 2 runs (18 atoms): 7 s (48 k-points) and 13 s (196 k-points) on 4 vCPUs (AMD EPYC).", "Our DFT code, HSE06 single point with band energies (18 atoms, 32 k-points, bands at 2 k-points): 34 s on 16 vCPUs (Intel Xeon).", "Our DFT code, r²SCAN single point with band energies (18 atoms, 108 k-points, bands at 4 k-points): 12 s on 4 vCPUs (AMD EPYC).", "Our DFT code, r²SCAN DFPT Γ-point phonons, permittivity and Born charges with their ground state (18 atoms, 48 k-points, further k-points of its own for the field's response): 45 s on 16 vCPUs (AMD EPYC).", "pydefect, finite-size charge corrections, 7 runs: 2 s each on 4 vCPUs (AMD EPYC), summing to 14 s.", "Its runs, timed or not, include those on the perfect crystal, and any on an element, but not those behind its hull of competing phases."]}}